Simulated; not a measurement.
{"step": "SiCl(CH3)2* → SiClCH3* + CH3*", "face": "W(110)", "about": "Part of a network of reactions for the thermal atomic layer deposition of W on itself. The slab was cut from the crystal at rev-vdW-DF2's lattice (a = 3.172 Å), and is 6.7 Å thick, with its lowest 50% of atoms held. In rev-vdW-DF2's tests of this slab with Cl, CO and an adatom, a finer k-mesh than the energies' moved an energy of adsorption by up to 0.04 eV (2.1%), a wider cell (where the site was the same) by 0.010 eV (0.5%), and more held layers by 0.02 eV (0.8%), where the percentages are of those energies' mean size.", "method": "Plane-wave PAW DFT in our DFT code. rev-vdW-DF2 made the structures and vibrations, from starts that learned potentials proposed, and r²SCAN+rVV10, optB88-vdW and RPBE are single points on those structures. optB88-vdW is close kin to rev-vdW-DF2, so their agreement shows little, and RPBE has no dispersion, so it binds large fragments too weakly. A star marks what is adsorbed. Each fragment is alone in its cell on a clean face, where a film that grows is crowded and rough. Energies are electronic, with no zero-point energy unless they say so. The slab is W64, with its lowest 32 atoms held, in a cell of 1.14 nm² by 25 Å, with a dipole correction. Its k-mesh is 3×3 for structures and 3×3 for energies, which are extrapolated from a Gaussian smearing of 0.2 eV. Each energy had a search for lower electronic states. rev-vdW-DF2's also tested for a magnet, and the other methods have spin only where it found one. Wavenumbers are with the slab held still, so by the reduced mass the stretch of a bond to one of its atoms is too low, by up to about half where that atom is much the lighter. Reactants and products are each at their lowest found, and apart, from runs that aren't among those timed here. Atoms count as bonded within 1.22 times the sum of their covalent radii plus 0.1 Å, and hollows of different stacking aren't told apart.", "search": "The learned potential PET-MAD began 36 scans and 80 guesses with the bonds half made, and refined the lowest, which it also tried at 24 other places. Another learned potential climbed from 32 copies of the lowest tops. DFT tried 3 of the lowest paths, and a lower one may exist. Moves between sites and conformers are taken to be faster than the step. One calculator jumped between all these structures, which is the likely cause of any warning on its trajectory's energy.", "known_errors": ["Against 15 barriers of small molecules on Ru, Rh, Ir and NiAl, derived from measurements (three are those of functionals that match molecular beams, one of them RPBE), the mean absolute error was 0.41 eV (46% of the mean size) in rev-vdW-DF2, 0.50 (55%) in r²SCAN+rVV10, 0.35 (39%) in optB88-vdW and 0.16 (18%) in RPBE. On average rev-vdW-DF2 put the 7 from the gas 0.56 eV (77%) too low, the 5 splittings on the surface 0.29 eV (31%) too low and the 3 recombinations 0.28 eV (22%) too high. In rev-vdW-DF2, 29 differences between them of over 0.2 eV (0.87 on average) were 58% off, and 86% had the right sign. So rev-vdW-DF2 missed our pass mark (0.2 eV and 25%, with differences under 50% off and 85% right in sign). RPBE met it. Trends between faces are barely tested. No measured case had a halogen, a precursor or a large ligand, or was on Mo or a silicide.", "A random 162 steps were searched again on PET-MAD alone, about three times as hard and from another seed. In rev-vdW-DF2 its top was over 0.1 eV lower (about 14% of a typical barrier) in 24, and that much higher in 11. Only 10 of the lower ones were converged saddles that lead to the products, and those were at most 0.5 eV lower.", "As a test of the program alone, VASP made r²SCAN+rVV10 single points on the same structures for 1099 steps of smaller fragments without spin. Its barriers differed from our DFT code's by a mean 0.004 eV (0.6% of their mean size), and by at most 0.03."], "outcome": "The top is a saddle that was converged on DFT's forces, with a negative curvature along its mode. DFT relaxations from its two sides gave the structures before and after it. Those could stop at 0.05 eV/Å, so either may be a shelf and no true minimum.", "top_above_the_reactants_eV": {"r²SCAN+rVV10": 0.55, "optB88-vdW": 0.57, "RPBE": 0.59}, "reaction_energy_eV": {"rev-vdW-DF2": -0.12, "r²SCAN+rVV10": -0.26, "optB88-vdW": 0.01, "RPBE": -0.07, "range": "0.27 eV, 235% of their mean size (0.27 eV without RPBE)", "signs": "too near zero to tell"}, "rates": {"about": "By transition-state theory, at kT/h over the highest in free energy of the top and the two sides, with no tunnelling, diffusion or count of equivalent paths. Where two fragments meet, a constant is per site, and is to be multiplied by both coverages. The adsorbate's atoms vibrate harmonically on a rigid slab, with imaginary modes and those under 50 cm⁻¹ raised to that, which understates the entropy of what is loosely bound.", "°C": [200, 300, 400], "forward": {"rev-vdW-DF2_zero_point_change_to_the_top_eV": -0.04, "rev-vdW-DF2_prefactor_over_the_top_at_300_°C_per_s": "5.5e+12", "log10_rate_constant_per_s": {"rev-vdW-DF2": [7.5, 8.4, 9.1], "r²SCAN+rVV10": [7.3, 8.3, 9.0], "optB88-vdW": [7.0, 8.0, 8.8], "RPBE": [6.8, 7.9, 8.6], "range": [0.7, 0.5, 0.5], "range_without_RPBE": [0.5, 0.4, 0.3]}}, "backward": {"rev-vdW-DF2_zero_point_change_to_the_top_eV": 0.04, "rev-vdW-DF2_prefactor_over_the_top_at_300_°C_per_s": "1.4e+13", "log10_rate_constant_per_s": {"rev-vdW-DF2": [5.7, 7.1, 8.0], "r²SCAN+rVV10": [4.0, 5.7, 6.8], "optB88-vdW": [6.6, 7.8, 8.6], "RPBE": [5.6, 6.9, 7.9], "range": [2.6, 2.1, 1.8], "range_without_RPBE": [2.6, 2.1, 1.8]}}}, "in_rev-vdW-DF2": {"apart": {"SiCl(CH3)2*": "Si to 3 W; Cl to 1 W", "CH3*": "C to 3 W", "SiClCH3*": "Si to 3 W"}, "along_the_path": {"before": {"eV_against_the_top_on_the_structures_mesh": -0.44, "parting_C1–Si5_Å": 1.92, "bonded": "Si to 3 W; Cl to 1 W"}, "top": {"eV_against_the_top_on_the_structures_mesh": 0.0, "parting_C1–Si5_Å": 2.31, "bonded": "C to 1 W; Si to 3 W; Cl to 1 W"}, "after": {"eV_against_the_top_on_the_structures_mesh": -2.13, "parting_C1–Si5_Å": 3.81, "bonded": "C to 3 W; Si to 4 W; Cl to 3 W"}}, "at_the_top": {"bonds_to_the_slab_Å": {"C1–W(s)": [2.42], "Si5–W(s)": [2.49, 2.56, 2.89], "Cl10–W(s)": [2.57]}, "own_bonds_Å": {"C1–Si5": 2.31, "Si5–C6": 1.88, "Si5–Cl10": 2.29}, "bader_charge_e": -0.54, "bader_charges_e": {"C1": -0.47, "Si5": 1.19, "C6": -0.69, "Cl10": -0.68}, "work_function_eV": {"clean": 5.02, "with_it": 4.48}, "d_band_centre_of_the_bonded_atoms_when_clean_eV": 0.0, "largest_move_of_a_slab_atom_Å": 0.1, "wavenumbers_cm-1": "273i 40 75 120 126 166 172 193 200 223 271 316 352 554 675 693 761 767 1199 1221 1337 1376 1392 1400 2733 2919 2941 3004 3028 3032", "structure_Å": "C1 0.00 0.00 2.43; H2 -0.04 0.83 3.16; H3 -0.23 -0.95 2.94; H4 1.09 -0.05 2.21; Si5 -2.15 0.74 2.05; C6 -2.68 0.17 3.76; H7 -2.76 -0.93 3.76; H8 -3.68 0.59 3.96; H9 -1.99 0.50 4.55; Cl10 -1.72 2.92 2.62; W(s) -0.62 0.12 0.09; W(s) -1.54 2.75 0.06; W(s) -3.43 0.11 0.01"}}, "notes": ["Past the top further bonds part, to give SiCH3* + CH3* + Cl*, so the path doesn't end at the equation's products, and any backward rate follows only from detailed balance."], "run_times": ["a search for a fragment's poses with the learned potential PET-MAD (74 atoms): 591 s on 16 vCPUs (Intel Xeon).", "a search for a step's saddles with the learned potential PET-MAD (74 atoms): 2,965 s on 16 vCPUs (Intel Xeon).", "rev-vdW-DF2 search for a saddle and its ends in our DFT code, with the learned potential PET-MAD choosing the steps (74 atoms): 4,425 s on 16 vCPUs (Intel Xeon).", "rev-vdW-DF2 relaxation of a slab in our DFT code (64 atoms): 78 s on 16 vCPUs (Intel Xeon).", "rev-vdW-DF2 single point on a slab in our DFT code, with a search for lower electronic states, 3 runs (64 to 74 atoms): 122 to 606 s each on 16 vCPUs (AMD EPYC, Intel Xeon).", "r²SCAN+rVV10 single point on a slab in our DFT code, with a search for lower electronic states, 2 runs (64 to 74 atoms): 151 to 343 s each on 16 vCPUs (AMD EPYC, Intel Xeon).", "optB88-vdW single point on a slab in our DFT code, with a search for lower electronic states, 2 runs (64 to 74 atoms): 45 to 231 s each on 16 vCPUs (AMD EPYC, Intel Xeon).", "RPBE single point on a slab in our DFT code, with a search for lower electronic states, 2 runs (64 to 74 atoms): 29 to 73 s each on 16 vCPUs (AMD EPYC).", "searches for saddles and their ends with a learned potential, and not DFT (74 atoms): 22 s on one shared H100.", "rev-vdW-DF2 force constants of an adsorbate by finite differences in our DFT code, 2 runs (74 atoms): 955 to 2,714 s each on 16 vCPUs (AMD EPYC, Intel Xeon)."]}